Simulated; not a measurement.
{"formula": "BaCaMgTe3", "space_group": "Cmcm", "property": "Seebeck coefficient against doping and temperature", "of": {"carriers": "holes"}, "method": {"name": "Boltzmann equation at a constant relaxation time, on r²SCAN's bands with spin–orbit coupling and without rVV10", "program": "The DFT code and BoltzTraP2 26.3.1", "known_error": "In our only tests with gaps over 1 eV in r²SCAN, on three oxides and TiCoSb, whose gaps reach 2.2 eV, it fell short of all 14 measured coefficients, typically by a third. Our checks add no k-points between the lines that a note describes, so a value can occasionally be off by several times what they show, above all where many bands cross near an edge, as in a supercell."}, "notes": ["Each mass is that of one parabolic band with as many holes and the same conductivity or Seebeck coefficient.", "The values without an axis are for grains of all orientations side by side.", "While one sign of carrier conducts, the coefficient depends on how the relaxation time changes with energy, and not on its length. The second set of values has scattering in proportion to the density of states, which in doped crystals missed measurements by more, nearly always falling short, and sometimes had the wrong sign.", "Doping only moves the Fermi level in the static crystal's bands, which is crude at 10²¹ per cm³. Phonon drag and polarons are left out, and whether the crystal can be so doped or so heated isn't calculated.", "The remaining notes are on the crystal's structure and ground state.", "The gap in r²SCAN+rVV10 is typically 20 to 30% too narrow, by our tests.", "With spin–orbit coupling a gap in r²SCAN+rVV10 is usually too narrow, so it needn't be nearer the real one than the gap without."], "values": {"net_doping_per_cm3": [1e+18, 1e+19, 1e+20, 1e+21], "seebeck_coefficient_microvolt_per_K": {"300 K": [441, 252, 118, 39], "600 K": [577, 382, 207, 75], "900 K": [649, 452, 263, 102]}, "seebeck_coefficient_with_scattering_by_density_of_states_microvolt_per_K": {"300 K": [363, 174, 42, 14], "600 K": [476, 281, 114, 31], "900 K": [550, 354, 171, 48]}, "seebeck_coefficient_by_axis_microvolt_per_K": {"a": {"300 K": [455, 269, 142, 49], "600 K": [609, 413, 235, 89], "900 K": [680, 482, 290, 119]}, "b": {"300 K": [468, 280, 143, 39], "600 K": [603, 407, 224, 75], "900 K": [664, 466, 274, 102]}, "c": {"300 K": [427, 236, 94, 27], "600 K": [546, 351, 177, 56], "900 K": [617, 420, 232, 79]}}, "conductivity_over_relaxation_time_1e18_per_ohm_m_s": {"300 K": [0.043, 0.41, 3.2, 24], "600 K": [0.033, 0.32, 3.0, 23], "900 K": [0.028, 0.28, 2.6, 21]}, "conductivity_over_relaxation_time_by_axis_1e18_per_ohm_m_s": {"a": {"300 K": [0.031, 0.3, 2.8, 30], "600 K": [0.029, 0.29, 2.9, 29], "900 K": [0.029, 0.29, 2.9, 27]}, "b": {"300 K": [0.021, 0.21, 2.1, 18], "600 K": [0.021, 0.21, 2.1, 17], "900 K": [0.019, 0.19, 1.9, 16]}, "c": {"300 K": [0.075, 0.71, 4.8, 23], "600 K": [0.048, 0.47, 3.9, 22], "900 K": [0.035, 0.35, 3.1, 20]}}, "undoped_seebeck_coefficient_microvolt_per_K": {"900 K": -356}, "undoped_seebeck_coefficient_with_scattering_by_density_of_states_microvolt_per_K": {"900 K": -742}, "undoped_seebeck_coefficient_by_axis_microvolt_per_K": {"a": {"900 K": -531}, "b": {"900 K": -445}, "c": {"900 K": 23}}, "undoped_conductivity_over_relaxation_time_1e18_per_ohm_m_s": {"900 K": 0.00016}, "undoped_conductivity_over_relaxation_time_by_axis_1e18_per_ohm_m_s": {"a": {"900 K": 0.00023}, "b": {"900 K": 0.00013}, "c": {"900 K": 0.00013}}, "undoped_carriers_of_each_sign_per_cm3": {"900 K": 1900000000000000.0}, "fermi_level_below_the_valence_band_top_eV": {"300 K": [-0.07, 0.0, 0.09, 0.29], "600 K": [-0.21, -0.08, 0.05, 0.28], "900 K": [-0.38, -0.2, 0.0, 0.26]}, "conductivity_mass_in_electron_masses": {"300 K": [0.66, 0.69, 0.87, 1.2], "600 K": [0.86, 0.87, 0.95, 1.2], "900 K": [1.0, 1.0, 1.1, 1.4]}, "seebeck_mass_in_electron_masses": {"300 K": [0.66, 0.69, 0.95, 1.3], "600 K": [0.96, 0.97, 1.1, 1.3], "900 K": [1.1, 1.1, 1.2, 1.2]}, "highest_power_factor_over_relaxation_time_1e10_W_per_m_K2_s": {"300 K": 5.7, "600 K": 16, "900 K": 25}, "doping_at_that_power_factor_per_cm3": {"300 K": 3e+20, "600 K": 4e+20, "900 K": 5e+20}, "seebeck_coefficient_at_that_power_factor_microvolt_per_K": {"300 K": 80, "600 K": 128, "900 K": 152}, "with_a_coefficient_of_at_least_100_microvolt_per_K": {"highest_power_factor_over_relaxation_time_1e10_W_per_m_K2_s": {"300 K": 5.3}, "doping_at_that_power_factor_per_cm3": {"300 K": 2e+20}, "seebeck_coefficient_at_that_power_factor_microvolt_per_K": {"300 K": 100}}, "gap_of_these_bands_eV": 1.64}, "structure": {"cell": {"a": 4.603, "b": 15.197, "c": 11.706}, "sites": [["Ba", "4c", 0, 0.247, 0.25], ["Ca", "4a", 0, 0, 0], ["Mg", "4c", 0, 0.5295, 0.25], ["Te", "4c", 0, 0.9222, 0.25], ["Te", "8f", 0, 0.3612, 0.563]], "relaxed_in": "r²SCAN+rVV10", "starting_structure": "a calculated one from the Open Quantum Materials Database"}, "ground_state": {"method": "r²SCAN+rVV10", "program": "dft", "energy_above_hull_meV_per_atom": 24, "magnetic_order": "none"}, "notes_on_the_results": {"notes": ["The bands have a gap of 1.64 eV, against a gap of 1.88 eV without spin–orbit coupling.", "Within 0.3 eV of their top, the valence bands have maxima at Γ (one valley) and at Γ (one valley, 0.10 eV lower).", "The sums count the calculated bands' states within 1.2 eV of the band edges, with BoltzTraP2's limit on the Fermi function's argument (fd._FD_XMAX) set to 60. For the second set, our script finds the mean squared velocity at each energy in bins of 0.005 meV, on up to eight randomly shifted k-meshes.", "BoltzTraP2 interpolated the bands from 519 k-points that symmetry leaves distinct, and misses further points near the edges by about 1 meV. The crystal's lattice planes lie up to 11.7 Å apart, so each k-point near a band edge was put on a line of 16 across the zone, at right angles to those planes. As a check, the sums were repeated with lines of half as many, and with a Fourier series that is smoother from one line to the next, each time with other random shifts. That changes the given tables of Seebeck coefficients and conductivities by 4% or less, with a coefficient's size taken as at least 86 μV/K and at most 500.", "The undoped values hang on the gap, and the coefficient above all on the assumption that electrons and holes have the same relaxation time. At 900 K they hold only for a perfect crystal, since a real one's defects can outnumber so few carriers. At 300 and 600 K so few carriers cross the gap that they aren't given.", "The highest power factor is sought among the dopings of 10¹⁷ to 10²¹ per cm³ that give the coefficient the carriers' own sign, and leave the Fermi level within 0.5 eV of the gap. At 300 K its coefficient is under 100 μV/K in size, so the carriers' own conduction of heat would leave a poor thermoelectric."]}, "run_times": {"this_property": ["r²SCAN single point, 2 runs (12 atoms): 12 s (24 k-points) and 22 s (96 k-points) on 4 vCPUs (AMD EPYC).", "r²SCAN single point with band energies (12 atoms, 24 k-points, bands at 49 k-points): 13 s on 16 vCPUs (AMD EPYC).", "r²SCAN single point with band energies (12 atoms, 24 k-points, bands at 8 k-points): 16 s on 4 vCPUs (AMD EPYC).", "r²SCAN+SOC single point with band energies, 3 runs (12 atoms, 24 k-points): from 24 s (bands at 28 k-points) to 65 s (bands at 80 k-points) on 16 vCPUs (Intel Xeon), summing to 2.4 min.", "r²SCAN+SOC single point with band energies, 2 runs (12 atoms, 24 k-points, bands at 199 k-points): 4.1 to 16 min each on 16 vCPUs (Intel Xeon).", "BoltzTraP2, band interpolation and Boltzmann transport, 3 runs (12 atoms, 11 bands): from 8 s (277 irreducible k-points) to 17 s (519 irreducible k-points) on 4 vCPUs (AMD EPYC), summing to 36 s.", "BoltzTraP2, band interpolation and search for valleys (12 atoms, 11 bands, 127 irreducible k-points): 3 s on 4 vCPUs (AMD EPYC).", "Together these used 6.1 vCPU-hours."]}}